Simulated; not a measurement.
{"formula": "GeVTe6", "space_group": "C2/m", "property": "relaxed structure and formation energy", "method": {"name": "r²SCAN+rVV10", "program": "dft", "known_error": "On crystals of molecules or chains in our tests, it missed measured formation enthalpies by 0.07 eV per atom and volumes by 3% on average. Its competing phases and elements may have used any of our builds. Put on one zero, their energies agreed within 0.13 meV per atom in nine of ten, but about one magnetic run in fifty ended in another state."}, "notes": ["The values with spin–orbit coupling rest on a further run, with no atom moved and the spins started along c. All the others leave it out.", "The hull is built from a list of measured and predicted phases of these elements, in the same method. Most of those were relaxed by a learned potential and then loosely by DFT, which in a few left the potential's cell as it was.", "In our tests the cohesive energies of 22 transition metals missed by 0.4 eV per atom on average, and a compound carries its elements' errors in proportion.", "A label such as Te1 counts that element's sites, in the structure's order.", "The formation energy is relative to diamond Ge, bcc V and trigonal Te.", "Our list of phases has no other structure of this formula, so none was compared.", "r²SCAN+rVV10 can choose the wrong magnetic order, or give one to a crystal that really has none."], "caution": "Some of these results are doubtful; see the notes after them.", "values": {"formation_energy_eV_per_atom": -0.192, "energy_above_hull_meV_per_atom": 30, "cohesive_energy_eV_per_atom": 3.19, "band_gap_eV": 0.22, "gap_is_direct": false, "least_direct_gap_eV": 0.45, "density_g_per_cm3": 6.28, "volume_Å3_per_atom": 29.37, "magnetic_order": "antiferromagnetic", "kind_of_order_is_decided_in_this_method": true, "net_moment_μB_per_formula_unit": 0.0, "formation_energy_with_spin_orbit_eV_per_atom": -0.187, "band_gap_with_spin_orbit_eV": 0.16, "dimensions_of_bonding": 1, "is_polar": false, "nearest_neighbours_Å": {"Ge–V": 2.58, "Ge–Te": 2.73, "Te–Te": 2.75, "V–Te": 2.77}, "neighbours": {"Ge": "1 V at 2.58 Å and 7 Te (3 at 2.73 to 2.74 and 4 at 3.25 to 3.42 Å)", "V": "1 Ge at 2.58 Å and 7 Te (1 at 2.77, 4 at 2.82 and 2 at 2.90 Å)", "Te1": "1 V at 2.77 Å and 4 Te (2 at 2.91 and 2 at 3.11 Å)", "Te2": "1 Te at 2.75 Å, 2 V at 2.90 Å and 2 Ge at 3.25 Å", "Te3": "2 Te at 2.75 and 3.21 Å and 2 V at 2.82 Å", "Te4": "3 Te (2 at 2.91 and 1 at 3.21 Å)", "Te5": "3 Ge (2 at 2.73 and 1 at 2.74 Å)", "Te6": "2 V at 2.82 Å (88° apart), 2 Te at 3.11 Å and 2 Ge at 3.42 Å"}, "shortest_distances_of_other_pairs_Å": {"Ge–Ge": 3.74, "V–V": 3.93}, "lowest_mixture_of_other_formulas": [{"formula": "VTe2", "space_group": "Pa-3", "share_of_atoms": 0.375, "formation_energy_eV_per_atom": -0.547, "structure_is_by_analogy": true}, {"formula": "Te", "share_of_atoms": 0.375}, {"formula": "GeTe", "space_group": "R-3m", "share_of_atoms": 0.25, "formation_energy_eV_per_atom": -0.069, "structure_is_from": "Alexandria"}], "energy_above_that_mixture_meV_per_atom": 30}, "structure": {"cell": {"a": 14.208, "b": 3.934, "c": 17.427, "beta": 105.24}, "sites": [["Ge", "4i", 0.221, 0, 0.4054], ["V", "4i", 0.2339, 0, 0.2602], ["Te", "4i", 0.0917, 0, 0.1165], ["Te", "4i", 0.1285, 0, 0.6526], ["Te", "4i", 0.1809, 0, 0.8159], ["Te", "4i", 0.3449, 0, 0.9828], ["Te", "4i", 0.3755, 0, 0.5379], ["Te", "4i", 0.4103, 0, 0.7457]], "relaxed_in": "r²SCAN+rVV10", "before_relaxation": {"source": "a calculated one from the Open Quantum Materials Database", "space_group": "C2/m", "cell": {"a": 14.749, "b": 3.948, "c": 17.618, "beta": 104.69}, "sites": [["Ge", "4i", 0.2217, 0, 0.4052], ["V", "4i", 0.2332, 0, 0.2602], ["Te", "4i", 0.0959, 0, 0.1196], ["Te", "4i", 0.1349, 0, 0.6546], ["Te", "4i", 0.1878, 0, 0.8174], ["Te", "4i", 0.3428, 0, 0.981], ["Te", "4i", 0.3727, 0, 0.5364], ["Te", "4i", 0.4043, 0, 0.7429]]}}, "notes_on_the_results": {"notes": ["DFT reaches this structure both by itself and after a learned potential has taken the relaxation's first steps. No distortion of lower symmetry was looked for, except any that an order of spins or orbitals brings, so the crystal may be unstable against one.", "Through its 7 Te, Ge shares faces with 2 Ge and 1 V, and edges with 2 Ge and 2 V. Through its 7 Te, V shares faces with 1 Ge and 2 V, and edges with 2 Ge.", "The strongest bonds, judged by their lengths, form chains, and the shortest contact between those is Te–Te at 3.51 Å.", "In rougher runs, whose k-points may differ, another magnetic order lies only 2.2 meV per V above the one that is given, and has a gap in r²SCAN+rVV10 that is about 0.3 eV narrower.", "The band gap is indirect, from the zone-boundary point k = (0, 0, 0.5) to a point near k = (1, 0.2, −0.5). The least direct gap lies at the zone-boundary point k = (0, 0, 0.5). Here k is in the reciprocal axes of the conventional cell.", "Spin–orbit coupling changes the gap by at most a third, and on average narrows the direct gaps by under a third of the least one, so the bands are taken not to be inverted by it.", "Calculated moments can open a gap as narrow as this crystal's in one that is really a metal, as r²SCAN's do in TaSe₂, though a real gap may also be wider."]}, "run_times": {"relaxation_and_ground_state": ["The learned potential PET-OMat, first guess at the structure, which DFT may not use (16 atoms): 15 s on 4 vCPUs (AMD EPYC).", "r²SCAN+rVV10 single point, 16 runs: from 10 s (16 atoms, 48 k-points, light settings) to 27 s (32 atoms, 24 k-points, spin-polarised, light settings) on 16 vCPUs (AMD EPYC), summing to 4.8 min.", "r²SCAN+rVV10 relaxation, 4 runs (16 atoms, spin-polarised): from 28 s (24 k-points, 7 steps) to 91 s (90 k-points, 6 steps) on 16 vCPUs (AMD EPYC), summing to 3.8 min.", "r²SCAN+rVV10 single point with band energies, 3 runs (16 atoms, spin-polarised): from 27 s (40 k-points, bands at 12 k-points) to 95 s (90 k-points, bands at 90 k-points) on 16 vCPUs (AMD EPYC), summing to 3.2 min.", "r²SCAN+rVV10+SOC single point with band energies, 2 runs (16 atoms, 40 k-points): 7.4 min (bands at 12 k-points) and 76 min (with a search for the band edges over many further k-points) on 16 vCPUs (AMD EPYC).", "Together these used 25 vCPU-hours."]}}